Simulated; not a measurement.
{"material": "amorphous Nd₀.₇Ti₀.₃O₁.₆₅ on GaN", "family": "amorphous insulators on GaN and silicon carbide", "design": {"channel": "GaN", "host": "Nd", "guest": "Ti", "share": 0.3, "nitrogen": 0}, "what": "one cell of amorphous Nd₀.₇Ti₀.₃O₁.₆₅", "formula": "Nd26Ti11O61", "method": "Quenched from the melt with the learned potential PET-MAD, which also gave the vibrations, and relaxed with its cell in r²SCAN (our DFT code). The gap with vibrations is from one snapshot, so its difference from the gap at rest is noisy. A gap is at Γ. It passes over one filled level for every 20 anions, and up to as many empty ones that are spread over fewer than ten atoms. The optical permittivity is from r²SCAN in VASP.", "check_against_measurements": {"summary": "Barriers for holes were compared with 18 photoemission values from three groups, mostly of simple oxides on GaN. A change of insulator within one group's values was 0.63 eV off, against 1.03 eV for predicting no change, but among the metal oxides alone it was hardly better than predicting no change. Barriers for electrons failed the same check (1.6 eV off, no better than no change), and oxynitrides, the interface's own dipole and the other properties are unchecked.", "properties": {"barrier for holes": {"bar": "missed, with an error in a change of 0.63 eV, where 0.5 was allowed and predicting no change gives 1.03", "least_change_taken_as_resolved": "0.65 eV"}}, "failed": {"barrier for electrons": "an error in a change of 1.63 eV, against a bar of 0.50 and 1.60 for predicting no change"}}, "known_limit": "Against 12 measured cases on GaN and SiC, ten of this method's conduction edges were within about 0.8 eV, as often high as low. MgO's was about 3 eV too low, and that of an oxide of Al and Ti 1.5 eV too high. So a change in the barrier for electrons between insulators was no better than predicting none. Where our DFT code holds a lanthanide's 4f shell in the core, it uses pslibrary's PAW files with an added f projector. That projector was set by agreement with VASP, so a repeat in VASP isn't wholly independent.", "caveats": ["The learned potential treated Nd as La. DFT has Nd with its 4f shell in the core, so the edges leave out any 4f levels.", "By our own rule, a cell is partly crystallised if its cations' strongest Bragg peak is over half a perfect crystal's. Glassy ones have 0.15 to 0.4 of it, and some lie between.", "The hybrid's gaps of these glasses can miss those of real films by about 2 eV either way. Silica's is 9.9 eV against a measured 8.9 (Afanas'ev and Stesmans, 2000), and MgO's barriers on GaN are 2.3 eV for holes and 0.1 for electrons, against a measured 1.2 and 2.8 (Supardan and colleagues, 2019)."], "quench_ps": 13.8, "partly_crystallised": false, "density_g_cm3": 6.242, "optical_permittivity_zz": 4.525, "gap_ev": {"r2scan": 3.666, "hse06": 4.874, "dielectric_dependent_pbe0": 5.363, "dielectric_dependent_pbe0_with_vibrations": 4.997}, "cations": {"Nd": {"anions_around": 7.231, "median_bond_angstrom": 2.45}, "Ti": {"anions_around": 5.545, "median_bond_angstrom": 1.939}}, "largest_force_left_ev_angstrom": 0.143, "structure_from_learned_potential": {"lattice_angstrom": [[11.482, 0.0, 0.0], [0.0, 11.482, 0.0], [0.0, 0.0, 11.482]], "sites_fractional": [["O", 0.9541, 0.5253, 0.7024], ["Nd", 0.969, 0.5651, 0.4035], ["Nd", 0.2778, 0.0199, 0.4517], ["Nd", 0.8033, 0.1027, 0.1556], ["O", 0.8471, 0.3293, 0.8214], ["O", 0.8465, 0.7394, 0.3376], ["Ti", 0.1275, 0.1326, 0.6462], ["Nd", 0.0326, 0.7256, 0.1215], ["Nd", 0.3021, 0.7064, 0.3636], ["Ti", 0.7912, 0.8444, 0.2315], ["O", 0.0979, 0.7215, 0.311], ["O", 0.2636, 0.4619, 0.1752], ["Nd", 0.5559, 0.9971, 0.3479], ["Nd", 0.4671, 0.5261, 0.1627], ["O", 0.467, 0.7361, 0.8721], ["O", 0.0034, 0.0681, 0.5537], ["O", 0.9415, 0.794, 0.8866], ["O", 0.5639, 0.0186, 0.5655], ["Nd", 0.6473, 0.6793, 0.4141], ["O", 0.548, 0.976, 0.8566], ["Nd", 0.5123, 0.8441, 0.0622], ["Nd", 0.6452, 0.324, 0.36], ["O", 0.2516, 0.5912, 0.7253], ["O", 0.7221, 0.9248, 0.0723], ["O", 0.4746, 0.231, 0.8527], ["Ti", 0.7521, 0.5708, 0.1196], ["O", 0.9389, 0.9061, 0.1842], ["O", 0.6776, 0.5286, 0.2502], ["O", 0.5881, 0.6583, 0.6829], ["Nd", 0.9453, 0.5102, 0.8925], ["O", 0.7358, 0.5453, 0.8201], ["O", 0.0268, 0.3568, 0.0218], ["Ti", 0.6655, 0.0757, 0.8649], ["O", 0.3986, 0.8777, 0.377], ["O", 0.8181, 0.7211, 0.0828], ["O", 0.7907, 0.2091, 0.4922], ["Nd", 0.7745, 0.0266, 0.5841], ["O", 0.4411, 0.0023, 0.1538], ["O", 0.0859, 0.2553, 0.737], ["O", 0.4722, 0.3434, 0.2602], ["Ti", 0.5858, 0.6276, 0.8455], ["Nd", 0.4388, 0.5204, 0.6021], ["O", 0.3761, 0.7041, 0.1204], ["O", 0.2513, 0.3819, 0.9354], ["O", 0.6976, 0.8276, 0.5677], ["Nd", 0.1435, 0.4305, 0.6341], ["O", 0.6973, 0.7742, 0.8613], ["O", 0.1706, 0.8489, 0.0349], ["Nd", 0.4734, 0.1955, 0.1052], ["O", 0.6216, 0.5944, 0.0229], ["O", 0.1009, 0.5975, 0.9835], ["Ti", 0.0266, 0.8777, 0.7734], ["O", 0.6289, 0.8075, 0.2484], ["O", 0.5851, 0.3643, 0.5606], ["O", 0.1816, 0.848, 0.5113], ["O", 0.9409, 0.8519, 0.6442], ["O", 0.9725, 0.3874, 0.4995], ["O", 0.9864, 0.1228, 0.0703], ["Nd", 0.2899, 0.3251, 0.3513], ["O", 0.277, 0.0761, 0.6505], ["O", 0.8013, 0.4349, 0.0483], ["O", 0.166, 0.8036, 0.7621], ["O", 0.498, 0.4913, 0.8206], ["O", 0.1654, 0.2287, 0.511], ["Nd", 0.2624, 0.6899, 0.9262], ["Nd", 0.6616, 0.3677, 0.9088], ["Nd", 0.5122, 0.851, 0.6806], ["Ti", 0.2097, 0.7172, 0.6271], ["O", 0.7878, 0.5636, 0.5131], ["Nd", 0.0092, 0.8773, 0.4194], ["Ti", 0.7979, 0.8449, 0.9508], ["O", 0.3652, 0.7251, 0.5781], ["Nd", 0.8086, 0.6886, 0.6795], ["O", 0.1143, 0.0322, 0.3248], ["Nd", 0.8034, 0.3788, 0.6231], ["O", 0.924, 0.5383, 0.1973], ["Nd", 0.9629, 0.1824, 0.8836], ["O", 0.2532, 0.2213, 0.1278], ["O", 0.8086, 0.994, 0.8619], ["Nd", 0.9851, 0.2128, 0.4035], ["O", 0.1085, 0.6316, 0.54], ["O", 0.6825, 0.1587, 0.7322], ["O", 0.3482, 0.3569, 0.7023], ["O", 0.7787, 0.9738, 0.3356], ["O", 0.4728, 0.5924, 0.3823], ["O", 0.6788, 0.1721, 0.9943], ["Ti", 0.3916, 0.3647, 0.8595], ["O", 0.8448, 0.2899, 0.2471], ["O", 0.0621, 0.0298, 0.7846], ["O", 0.2792, 0.469, 0.4798], ["Nd", 0.1475, 0.0233, 0.1267], ["Ti", 0.9433, 0.3829, 0.1624], ["Nd", 0.4752, 0.1935, 0.6354], ["O", 0.6267, 0.1599, 0.2443], ["O", 0.4197, 0.1658, 0.4268], ["O", 0.4806, 0.3824, 0.0169], ["O", 0.0735, 0.3478, 0.2475], ["Ti", 0.1899, 0.3609, 0.0826]]}, "structure_after_r2scan": {"lattice_angstrom": [[10.873, 0.061, -0.263], [0.061, 11.36, -0.159], [-0.263, -0.159, 11.322]], "sites_fractional": [["O", 0.9681, 0.5185, 0.7114], ["Nd", 0.9963, 0.5503, 0.3946], ["Nd", 0.2792, 0.0436, 0.4351], ["Nd", 0.7918, 0.0862, 0.1572], ["O", 0.8274, 0.3418, 0.8176], ["O", 0.8583, 0.7223, 0.3308], ["Ti", 0.1282, 0.1021, 0.6697], ["Nd", 0.0495, 0.7031, 0.1179], ["Nd", 0.3169, 0.729, 0.3605], ["Ti", 0.7906, 0.8217, 0.2274], ["O", 0.1118, 0.7191, 0.3055], ["O", 0.243, 0.483, 0.1823], ["Nd", 0.5905, 0.9901, 0.388], ["Nd", 0.4609, 0.53, 0.1686], ["O", 0.4865, 0.7467, 0.898], ["O", 0.0233, 0.0393, 0.5509], ["O", 0.946, 0.7444, 0.8972], ["O", 0.5778, 0.0135, 0.593], ["Nd", 0.662, 0.6663, 0.4212], ["O", 0.5145, 0.0059, 0.8437], ["Nd", 0.4784, 0.8663, 0.105], ["Nd", 0.6271, 0.2936, 0.363], ["O", 0.2518, 0.6004, 0.7107], ["O", 0.6879, 0.9301, 0.0455], ["O", 0.4653, 0.2502, 0.8559], ["Ti", 0.7598, 0.5466, 0.1292], ["O", 0.9224, 0.8841, 0.1388], ["O", 0.679, 0.5194, 0.2589], ["O", 0.5987, 0.6584, 0.6888], ["Nd", 0.9504, 0.5088, 0.9012], ["O", 0.7542, 0.5828, 0.8485], ["O", 0.0339, 0.3589, 0.0146], ["Ti", 0.664, 0.0277, 0.8957], ["O", 0.4097, 0.9058, 0.3312], ["O", 0.7979, 0.7073, 0.0848], ["O", 0.7824, 0.1887, 0.5066], ["Nd", 0.8009, 0.0133, 0.6174], ["O", 0.3529, 0.024, 0.1009], ["O", 0.0413, 0.2354, 0.7002], ["O", 0.4632, 0.3391, 0.239], ["Ti", 0.5916, 0.6234, 0.8515], ["Nd", 0.4363, 0.5313, 0.5944], ["O", 0.3579, 0.7117, 0.1351], ["O", 0.2016, 0.3718, 0.8571], ["O", 0.7172, 0.8259, 0.5497], ["Nd", 0.1389, 0.414, 0.6386], ["O", 0.7212, 0.8598, 0.8311], ["O", 0.1472, 0.85, 0.991], ["Nd", 0.4491, 0.1962, 0.0855], ["O", 0.6126, 0.5477, 0.0243], ["O", 0.1415, 0.5737, 0.985], ["Ti", 0.0453, 0.8912, 0.842], ["O", 0.6248, 0.8037, 0.2564], ["O", 0.5915, 0.3705, 0.5623], ["O", 0.2084, 0.8598, 0.4977], ["O", 0.9466, 0.8798, 0.7079], ["O", 0.9726, 0.3811, 0.5001], ["O", 0.9676, 0.1734, 0.097], ["Nd", 0.2693, 0.3512, 0.3394], ["O", 0.2916, 0.0873, 0.643], ["O", 0.798, 0.4001, 0.0589], ["O", 0.1857, 0.8214, 0.7584], ["O", 0.4961, 0.4929, 0.8134], ["O", 0.1832, 0.2294, 0.4724], ["Nd", 0.2726, 0.6961, 0.9052], ["Nd", 0.6538, 0.3584, 0.9137], ["Nd", 0.5222, 0.8515, 0.6938], ["Ti", 0.2016, 0.7355, 0.6202], ["O", 0.8066, 0.5644, 0.5174], ["Nd", 0.0128, 0.867, 0.416], ["Ti", 0.8261, 0.8398, 0.9673], ["O", 0.378, 0.7341, 0.5767], ["Nd", 0.8443, 0.6971, 0.684], ["O", 0.1076, 0.0244, 0.303], ["Nd", 0.8099, 0.3825, 0.6165], ["O", 0.9353, 0.529, 0.1804], ["Nd", 0.9492, 0.189, 0.8843], ["O", 0.2369, 0.2472, 0.1077], ["O", 0.9156, 0.9765, 0.9368], ["Nd", 0.9791, 0.2009, 0.4112], ["O", 0.0454, 0.7011, 0.5531], ["O", 0.7536, 0.1085, 0.7872], ["O", 0.3498, 0.3604, 0.668], ["O", 0.8071, 0.9616, 0.3279], ["O", 0.467, 0.5802, 0.3865], ["O", 0.6647, 0.1656, 0.9993], ["Ti", 0.3651, 0.3766, 0.8352], ["O", 0.8259, 0.2702, 0.2599], ["O", 0.1032, 0.048, 0.8235], ["O", 0.2193, 0.5077, 0.4666], ["Nd", 0.1412, 0.0372, 0.1074], ["Ti", 0.9441, 0.3377, 0.1588], ["Nd", 0.4846, 0.1934, 0.6395], ["O", 0.6008, 0.1211, 0.237], ["O", 0.4575, 0.1669, 0.4346], ["O", 0.3826, 0.414, 0.0057], ["O", 0.0583, 0.3481, 0.2783], ["Ti", 0.2082, 0.3977, 0.0455]]}, "run_times": ["r²SCAN and HSE06 on the channel's crystal in our DFT code (4 atoms): 11 s on 16 vCPUs (Intel Xeon).", "melt, quench and vibrations of the glass with PET-MAD, 6 runs (98 atoms): 2,067 to 2,386 s each on 4 vCPUs (AMD EPYC).", "r²SCAN relaxation of the glass in our DFT code, 6 runs (98 atoms): 191 to 723 s each on 16 vCPUs (AMD EPYC, Intel Xeon).", "levels of the glass in our DFT code, once with HSE06 and twice with dielectric-dependent PBE0, 6 runs (98 atoms): 285 to 993 s each on 16 vCPUs (AMD EPYC, Intel Xeon).", "melt and quench of the insulator on the channel with PET-MAD, 10 runs (283 atoms): 814 to 1,801 s each on 16 vCPUs (AMD EPYC, Intel Xeon).", "r²SCAN relaxation of the stack in our DFT code, 10 runs (373 atoms): 473 to 1,385 s each on 16 vCPUs (AMD EPYC, Intel Xeon)."]}